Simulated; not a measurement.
{"formula": "Ti2V3B6", "space_group": "Cmmm", "property": "plasma frequency and Fermi velocity", "method": {"name": "r²SCAN", "program": "The DFT code and BoltzTraP2 26.3.1", "known_error": "In our tests on 28 metals, its plasma frequencies missed the measured ones by 13% in the median and were mostly too high, most of all in the magnets Fe and FeSn, at 1.7 and 2.6 times the measured."}, "notes": ["BoltzTraP2 interpolated the bands from 1080 irreducible k-points. The sums over the Fermi surface are at 300 K, without spin–orbit coupling. The plasma frequency is Drude's, unscreened. All electrons are taken to have one mean free path λ, which isn't calculated. Correlations that make electrons heavier are left out."], "structure": {"cell": {"a": 2.993, "b": 21.623, "c": 3.111}, "sites": [["Ti", "4i", 0, 0.3833, 0], ["V", "2a", 0, 0, 0], ["V", "4j", 0, 0.196, 0.5], ["B", "4i", 0, 0.2727, 0], ["B", "4j", 0, 0.082, 0.5], ["B", "4j", 0, 0.4602, 0.5]], "relaxed_in": "r²SCAN", "starting_structure": "a calculated one from the Open Quantum Materials Database"}, "values": {"plasma_frequency_eV": 3.1, "rms_fermi_velocity_1e5_m_per_s": 3.73, "resistivity_times_mean_free_path_1e-16_ohm_m2": 20.1, "lowest_plasma_frequency_eV": 2.3, "highest_plasma_frequency_eV": 3.54, "resistivity_times_mean_free_path_along_best_axis_1e-16_ohm_m2": 16.0, "resistivity_times_mean_free_path_along_worst_axis_1e-16_ohm_m2": 34.3}, "ground_state": {"method": "r²SCAN", "program": "dft", "energy_above_hull_meV_per_atom": 62, "magnetic_order": "none"}, "notes_on_the_results": {"notes": ["The plasma frequency is 3.54 eV along a, 3.31 along c and 2.30 along b, with a root mean square of 3.10. On their own k-mesh, these sums have 0.24 states per eV and atom at the Fermi level.", "The resistivity times λ is 16.0 × 10⁻¹⁶ Ω m² along a, 17.3 along c and 34.3 along b, with a harmonic mean of 20.1."]}, "run_times": {"this_property": ["r²SCAN single point with band energies, 5 runs (11 atoms, 585 k-points): from 7 s (bands at 162 k-points) to 15 s (bands at 1,080 k-points) on 16 vCPUs (AMD EPYC), summing to 54 s.", "BoltzTraP2, band interpolation and Boltzmann transport, 3 runs (11 atoms, 7 bands): from 3 s (162 irreducible k-points) to 10 s (1,080 irreducible k-points) on 4 vCPUs (Intel Xeon), summing to 17 s.", "Together these used 16 vCPU-minutes."]}}